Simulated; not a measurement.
{"formula": "La2Cu2Si", "space_group": "C2/m", "property": "relaxed structure and formation energy", "method": {"name": "r²SCAN", "program": "dft", "known_error": "On alloys and other crystals with few anions or none in our tests, it missed measured formation enthalpies by 0.05 eV per atom and volumes by 1.5% on average. Its competing phases and elements may have used any of our builds. Put on one zero, their energies agreed within 0.13 meV per atom in nine of ten, but about one magnetic run in fifty ended in another state."}, "notes": ["A learned potential took the relaxation's first steps, and DFT finished it. No distortion of lower symmetry was looked for, except any that an order of spins or orbitals brings, so the crystal may be unstable against one.", "The hull is built from a list of measured and predicted phases of these elements, in the same method. Most of those were relaxed by a learned potential and then loosely by DFT, which in a few left the potential's cell as it was.", "In our tests the cohesive energies of 22 transition metals missed by 0.4 eV per atom on average, and a compound carries its elements' errors in proportion.", "The states at the Fermi level are averaged over about 0.1 eV.", "A label such as La1 counts that element's sites, in the structure's order.", "The formation energy is relative to double hcp La, fcc Cu and diamond Si.", "Our list of phases has no other structure of this formula, so none was compared."], "caution": "Some of these results are doubtful; see the notes after them.", "structure": {"cell": {"a": 11.022, "b": 4.192, "c": 11.169, "beta": 116.08}, "sites": [["La", "4i", 0.0999, 0, 0.3941], ["La", "4i", 0.3061, 0, 0.8655], ["Cu", "4i", 0.0395, 0, 0.909], ["Cu", "4i", 0.3942, 0, 0.3838], ["Si", "4i", 0.4217, 0, 0.177]], "relaxed_in": "r²SCAN", "before_relaxation": {"source": "a calculated one from the Alexandria database", "space_group": "C2/m", "cell": {"a": 11.031, "b": 4.209, "c": 11.191, "beta": 116.71}, "sites": [["La", "4i", 0.099, 0, 0.393], ["La", "4i", 0.3053, 0, 0.8644], ["Cu", "4i", 0.0408, 0, 0.9101], ["Cu", "4i", 0.3912, 0, 0.3829], ["Si", "4i", 0.4201, 0, 0.1759]]}}, "values": {"formation_energy_eV_per_atom": -0.414, "energy_above_hull_meV_per_atom": 60, "cohesive_energy_eV_per_atom": 4.48, "band_gap_eV": 0.0, "states_at_fermi_level_per_eV_per_atom": 0.7, "unenhanced_sommerfeld_coefficient_mJ_per_K2_per_mol_of_atoms": 1.66, "density_g_per_cm3": 6.21, "volume_Å3_per_atom": 23.17, "magnetic_order": "ferromagnetic", "kind_of_order_is_decided_in_this_method": false, "net_moment_μB_per_formula_unit": 0.25, "dimensions_of_bonding": 3, "is_polar": false, "nearest_neighbours_Å": {"Cu–Si": 2.42, "La–Cu": 3.04, "La–Si": 3.14}, "neighbours": {"La1": "6 Cu at 3.04 to 3.30 Å, 2 Si at 3.15 Å and 8 La at 3.75 to 4.19 Å", "La2": "4 Si (3 at 3.14 and 1 at 3.24 Å), 7 Cu at 3.14 to 3.41 Å and 8 La at 4.00 to 4.27 Å", "Cu1": "2 Si at 2.42 Å, 1 Cu at 2.54 Å and 6 La at 3.04 to 3.19 Å", "Cu2": "1 Si at 2.46 Å, 1 Cu at 2.62 Å (Si–Cu–Cu 121°) and 7 La at 3.05 to 3.41 Å", "Si": "3 Cu (2 at 2.42 and 1 at 2.46 Å) and 6 La (3 at 3.14, 2 at 3.15 and 1 at 3.24 Å)"}, "lowest_mixture_of_other_formulas": [{"formula": "LaCu2", "space_group": "P6/mmm", "share_of_atoms": 0.35, "formation_energy_eV_per_atom": -0.195, "structure_is_from": "the Materials Project"}, {"formula": "La11Cu4Si6", "space_group": "C2/m", "share_of_atoms": 0.35, "formation_energy_eV_per_atom": -0.586, "structure_is_by_analogy": true}, {"formula": "LaCuSi", "space_group": "P6_3/mmc", "share_of_atoms": 0.3, "formation_energy_eV_per_atom": -0.669, "structure_is_from": "the Materials Project"}], "energy_above_that_mixture_meV_per_atom": 60}, "notes_on_the_results": {"notes": ["The relaxed crystal is itself among the listed phases, one from Alexandria.", "The magnetic order is undecided, since the lowest states are too close to rank with confidence. DFT often gives a metal weak moments that the real one lacks, so this one's may not be real."]}, "run_times": {"relaxation_and_ground_state": ["The learned potential PET-MAD, first guess at the structure, which DFT may not use (10 atoms): 16 s on 4 vCPUs (Intel Xeon).", "r²SCAN single point, 2 runs (10 atoms): 16 s (180 k-points, light settings) and 29 s (40 k-points, spin-polarised) on 4 vCPUs (Intel Xeon).", "r²SCAN single point, 10 runs: from 13 s (10 atoms, 192 k-points, spin-polarised, light settings) to 1.8 min (20 atoms, 90 k-points, spin-polarised, light settings) on 16 vCPUs, summing to 6.4 min.", "r²SCAN relaxation (10 atoms, 200 k-points, spin-polarised, 5 steps): 22 s on 16 vCPUs (AMD EPYC).", "r²SCAN single point with band energies (10 atoms, 480 k-points, bands at 283 k-points, spin-polarised): 2.0 min on 16 vCPUs (Intel Xeon).", "Together these used 2.4 vCPU-hours."]}}